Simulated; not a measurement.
{"formula": "KZnAsSe3", "space_group": "P2_1/m", "property": "refractive index and optical absorption", "method": {"name": "r²SCAN+rVV10 by independent particles, moved to HSE06's gap, without excitons, local fields, phonons or spin–orbit coupling", "program": "dft", "known_error": "In our tests on 54 crystals with direct gaps over 1.2 eV, it missed the refractive index measured below the gap by 3% on average, while Abbe numbers were about a quarter too high, and absorption near the edge was often only half the measured."}, "notes": ["The onsets share the error of HSE06's gap. In our tests on 150 semiconductors to which it gave 1 to 4 eV, HSE06 missed the measured gap by 0.3 eV on average, and was up to about 1 eV too narrow in ionic ones.", "Coordinates of k are in the reciprocal axes of the conventional cell.", "The remaining notes are on the crystal's structure and ground state.", "The gap in r²SCAN+rVV10 is typically 20 to 30% too narrow, by our tests."], "structure": {"cell": {"a": 8.821, "b": 3.965, "c": 9.517, "beta": 107.24}, "sites": [["K", "2e", 0.2011, 0.25, 0.2447], ["Zn", "2e", 0.0895, 0.25, 0.6112], ["As", "2e", 0.6647, 0.25, 0.1166], ["Se", "2e", 0.1282, 0.25, 0.8776], ["Se", "2e", 0.5465, 0.25, 0.853], ["Se", "2e", 0.7953, 0.25, 0.4725]], "relaxed_in": "r²SCAN+rVV10", "starting_structure": "a calculated one from the Alexandria database"}, "values": {"refractive_index_at_long_wavelengths": 2.87, "electronic_permittivity": 8.21, "refractive_index_at_589_nm": 3.47, "refractive_index_at_589_nm_by_polarisation": {"at 4° from c": 2.77, "nearly perpendicular to the bc plane": 3.51, "along b": 4.03}, "birefringence_at_long_wavelengths": 0.599, "birefringence_at_589_nm": 1.26, "abbe_number": null, "onset_of_direct_absorption_at_1_per_μm_eV": 2.15, "onset_above_band_gap_eV": 0.37, "onset_of_direct_absorption_at_10_per_μm_eV": 2.45, "direct_absorption_at_589_nm_per_μm": 0, "efficiency_of_an_ideal_solar_cell_0.5_μm_thick_by_direct_absorption_percent": 15.4}, "ground_state": {"method": "r²SCAN+rVV10", "program": "dft", "energy_above_hull_meV_per_atom": 43, "magnetic_order": "none"}, "notes_on_the_results": {"notes": ["Every transition is moved up by 0.43 eV, which makes the least direct gap 2.11 eV, as in HSE06. The band gap in HSE06 is 1.78 eV, and without phonons nothing is absorbed between the two.", "The transition across r²SCAN+rVV10's least direct gap, at the zone-boundary point k = (0.5, 0, 0), is allowed: its Kane energy 2|p|²/m is 1.94 eV, as a mean over polarisations. That is summed over the 2 transitions within about 0.03 eV of the lowest.", "Some polarisation reaches 1 per μm at 2.14 eV, and at 2.47 eV all of them do, a spread of 0.33 eV. The first polarisation lies nearly perpendicular to the bc plane and the last along c, 84° apart.", "Up to 9 eV, the mean ε₂, smoothed by 0.1 eV, has a peak of 13 at 3.8 eV.", "The mean index rises by 0.8268 from 656 to 486 nm, for an Abbe number of 3.0, which doesn't count, since the crystal absorbs at or near those wavelengths.", "Sunlight (AM1.5G) offers 20.2 mA/cm² above the band gap of 1.78 eV, of which a film 500 nm thick on a mirror, with no reflection at its front, absorbs 11.4 by direct transitions. With only the radiative loss of a perfect absorber with that gap, a film's efficiency would be 15.4%. With so indirect a gap a real film also absorbs with a phonon's help, as silicon does, and could be far more efficient."]}, "run_times": {"this_property": ["HSE06 single point with band energies (12 atoms, 48 k-points, bands at 5 k-points): 27 s on 16 vCPUs (Intel Xeon).", "r²SCAN+rVV10 single point with independent-particle optics (12 atoms, 60 k-points, 30-point k-mesh for the optics, 142 bands, k·p interpolation between the k-points): 2.2 min on 4 vCPUs (Intel Xeon).", "r²SCAN+rVV10 single point with independent-particle optics (12 atoms, 60 k-points, 1 k-point for the optics, 22 empty bands): 51 s on 4 vCPUs (Intel Xeon).", "Together these used 19 vCPU-minutes."]}}